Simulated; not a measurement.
{"material": "amorphous As₃₈Sb₂₃Te₃₉", "nominal_atomic_percent": {"As": 38.0, "Sb": 23.0, "Te": 39.0}, "how_its_cells_were_made": "A learned potential (a NEP) cooled 6 melts of about 100 atoms (starting temperature 1200 K) at 0.7 K/ps, under 0.3 GPa, and another, PET-MAD, annealed them. VASP, in r²SCAN+rVV10 without spin, then relaxed each glass's atoms and volume at 0 K. The melts were cooled under a load, which was chosen to bring six trial glasses near their measured densities. So fast a quench leaves more disorder than a real glass has, and the composition may really crystallise or unmix.", "cell": "Number 5 of 6. One cell's values scatter about the glass's.", "atoms_in_the_cell": {"As": 37, "Sb": 23, "Te": 38}, "structure": {"method": "A learned potential's quench, last relaxed in r²SCAN+rVV10 by our DFT code.", "cubic_cell_side_angstrom": 14.658, "positions_angstrom": {"As": [[13.44, 5.85, 8.28], [13.83, 4.2, 11.05], [0.29, 11.54, 9.4], [14.54, 2.79, 13.01], [8.34, 12.14, 6.41], [12.12, 2.25, 13.14], [9.11, 10.6, 11.94], [14.02, 6.58, 11.65], [5.8, 12.99, 12.29], [12.94, 10.17, 12.17], [1.3, 3.98, 9.81], [8.09, 10.57, 4.52], [10.1, 9.13, 4.5], [6.94, 13.11, 10.1], [12.47, 2.23, 0.89], [9.51, 8.32, 14.55], [12.79, 12.03, 10.52], [0.97, 13.88, 8.9], [13.9, 13.6, 12.06], [11.72, 11.4, 13.93], [0.97, 6.89, 5.29], [9.41, 4.66, 0.06], [14.33, 0.69, 10.43], [4.57, 10.03, 11.66], [9.27, 12.29, 10.12], [1.23, 6.19, 8.69], [13.45, 8.3, 0.23], [11.81, 14.45, 13.05], [12.42, 6.45, 13.55], [7.33, 2.7, 2.85], [10.24, 6.51, 1.44], [2.16, 5.18, 6.6], [11.41, 9.56, 0.86], [10.26, 2.92, 1.61], [10.36, 7.27, 12.5], [7.18, 4.63, 1.25], [10.99, 9.21, 11.06]], "Sb": [[1.35, 14.0, 4.69], [4.48, 6.49, 6.63], [8.33, 0.71, 1.38], [10.46, 9.04, 7.17], [11.83, 11.13, 4.16], [8.81, 4.01, 5.19], [7.65, 5.91, 8.59], [7.46, 1.07, 9.09], [14.07, 4.42, 0.48], [14.46, 2.06, 6.99], [4.42, 9.39, 3.83], [6.05, 10.78, 8.19], [1.7, 6.61, 2.71], [7.84, 14.44, 5.09], [6.69, 4.0, 12.1], [5.78, 7.82, 12.7], [10.17, 0.07, 10.95], [2.86, 4.35, 11.99], [5.2, 0.79, 13.28], [3.41, 3.05, 0.96], [13.14, 14.18, 1.98], [3.47, 11.44, 0.27], [7.48, 12.31, 14.28]], "Te": [[2.42, 9.06, 5.85], [11.07, 12.02, 6.81], [10.24, 12.89, 2.66], [4.84, 5.93, 10.61], [8.39, 1.55, 13.31], [2.21, 10.3, 12.69], [11.28, 4.07, 3.68], [3.79, 11.96, 6.91], [6.02, 9.99, 0.39], [2.08, 9.89, 2.17], [13.55, 7.34, 2.66], [8.91, 4.17, 10.41], [6.7, 8.85, 6.05], [4.17, 5.7, 0.35], [9.71, 1.51, 6.45], [1.17, 3.66, 2.7], [14.17, 11.48, 6.93], [3.21, 13.81, 10.25], [3.79, 9.33, 9.3], [12.14, 0.69, 8.97], [1.5, 6.43, 13.34], [14.0, 11.95, 0.48], [5.17, 2.04, 10.57], [5.78, 0.42, 6.92], [2.35, 1.78, 5.8], [7.62, 8.78, 10.66], [2.49, 14.63, 12.82], [4.77, 12.56, 4.38], [13.53, 4.53, 5.98], [6.08, 4.05, 7.14], [4.69, 6.26, 3.81], [1.47, 14.45, 1.89], [13.32, 0.36, 4.96], [10.07, 5.83, 7.12], [13.26, 8.45, 7.39], [4.81, 2.37, 3.37], [5.8, 13.92, 1.32], [7.97, 6.61, 2.85]]}}, "density": {"method": "The volume that VASP's r²SCAN+rVV10 gave after the learned potential's quench.", "known_error": "It was about 4% under the measured density in 32 chalcogenide glasses and films.", "g_per_cm3": 5.49}, "thermal_conductivity": {"method": "Calculated by the harmonic theory of Allen and Feldman, in r²SCAN+rVV10 without spin, by our plane-wave PAW DFT code. That relaxed the cell's atoms again at its volume, to 0.003 eV/Å, and found its force constants by perturbation theory, at 300 eV and Γ. They were interpolated to 4×4×4 wavevectors. The long-ranged forces of the Born charges are left out in this cell, where the filled and empty levels at that k-point, which may be a defect's, lie within 0.5 eV, and the levels there are smeared by 0.05 eV. A mode's diffusivity sums its couplings to the others by the heat flux, and we gave that sum's delta function a Gaussian's standard deviation of 0.33 meV, which is four spacings of the lower half of the modes. The modes have Bose–Einstein statistics, and the structure is frozen at every temperature. Anharmonicity, the long free paths of sound waves, any electrons' heat and a film's interfaces are left out.", "known_error": "It usually reads low, and it failed its check on changes. For about 35 chalcogenide glasses and films at room temperature, it gave a median of about 0.75 of the measured value, and 0.6 to 1.15 for eight in ten. Most bulk selenides read about 0.7, as did Ge₂Sb₂Te₅, the best-measured film, while one laboratory's films and two Te-rich glasses mostly read high. It followed the changes among bulk Ge–Ga–Se glasses, but among like tellurides it did worse than assuming none. Other temperatures are unchecked, and many such glasses soften or crystallise below 600 K.", "at_300_k_w_per_m_k": 0.149, "along_x_y_and_z_at_300_k_w_per_m_k": [0.145, 0.163, 0.139], "by_temperature_w_per_m_k": {"100 K": 0.139, "150 K": 0.145, "200 K": 0.147, "250 K": 0.148, "300 K": 0.149, "400 K": 0.149, "500 K": 0.15, "600 K": 0.15}}, "run_times": ["r²SCAN+rVV10 relaxation, perturbation theory and Allen–Feldman sums in our DFT code (98 atoms): 971 s on 16 vCPUs (AMD EPYC)."]}